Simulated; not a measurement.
{"formula": "Eu3AlVS7", "space_group": "P6_3", "property": "relaxed structure and formation energy", "method": {"name": "r²SCAN", "program": "dft", "known_error": "On magnetic metals in our tests, it missed measured formation enthalpies by 0.08 eV per atom and volumes by 2% on average. Its competing phases and elements may have used any of our builds. Put on one zero, their energies agreed within 0.13 meV per atom in nine of ten, but about one magnetic run in fifty ended in another state."}, "notes": ["A learned potential took the relaxation's first steps, and DFT finished it. No distortion of lower symmetry was looked for, except any that an order of spins or orbitals brings, so the crystal may be unstable against one.", "The hull is built from a list of measured and predicted phases of these elements, in the same method. Most of those were relaxed by a learned potential and then loosely by DFT, which in a few left the potential's cell as it was.", "In our tests the cohesive energies of 22 transition metals missed by 0.4 eV per atom on average, and a compound carries its elements' errors in proportion.", "The states at the Fermi level are averaged over about 0.1 eV.", "A label such as S1 counts that element's sites, in the structure's order.", "Our list of phases has no other structure of this formula, so none was compared.", "r²SCAN can make the volume of a compound of divalent Eu 5% too small.", "r²SCAN can give a metal moments that are too large, or that the real one lacks, and can choose the wrong order."], "caution": "Some of these results are doubtful; see the notes after them.", "values": {"formation_energy_eV_per_atom": -1.82, "energy_above_hull_meV_per_atom": 3, "cohesive_energy_eV_per_atom": 4.78, "band_gap_eV": 0.0, "states_at_fermi_level_per_eV_per_atom": 1.0, "unenhanced_sommerfeld_coefficient_mJ_per_K2_per_mol_of_atoms": 2.35, "density_g_per_cm3": 4.68, "volume_Å3_per_atom": 22.43, "magnetic_order": "ferromagnetic", "kind_of_order_is_decided_in_this_method": true, "net_moment_μB_per_formula_unit": 21.0, "dimensions_of_bonding": 3, "is_polar": true, "nearest_neighbours_Å": {"Al–S": 2.22, "V–S": 2.42, "Eu–S": 2.82}, "neighbours": {"Eu": "7 S at 2.82 to 3.05 Å [1 more S at 3.88 Å]", "Al": "4 S (1 at 2.22 and 3 at 2.24 Å) [AlS₄ tetrahedron, angles 106 to 113°]", "V": "6 S (3 at 2.42 and 3 at 2.47 Å) and 2 V at 3.07 Å [VS₆ octahedron, angles 83 to 95°]", "S1": "1 Al at 2.22 Å and 3 Eu at 2.82 Å", "S2": "2 V at 2.42 and 2.47 Å (78° apart) and 3 Eu (1 at 2.95, 1 at 2.98 and 1 at 3.05 Å)", "S3": "1 Al at 2.24 Å and 3 Eu (1 at 2.83, 1 at 2.92 and 1 at 2.93 Å)"}, "shortest_distances_of_other_pairs_Å": {"Eu–V": 3.57, "Eu–Al": 3.6}, "lowest_mixture_of_other_formulas": [{"formula": "Eu2AlS4", "space_group": "Pnma", "share_of_atoms": 0.583, "formation_energy_eV_per_atom": -1.95, "structure_is_by_analogy": true}, {"formula": "V5S8", "space_group": "C2/m", "share_of_atoms": 0.211, "formation_energy_eV_per_atom": -1.2, "structure_is_from": "the Materials Project"}, {"formula": "Eu3S4", "space_group": "I-43d", "share_of_atoms": 0.194, "formation_energy_eV_per_atom": -2.19, "structure_is_from": "the Materials Project"}, {"formula": "VS4", "space_group": "C2/c", "share_of_atoms": 0.012, "formation_energy_eV_per_atom": -0.657, "structure_is_from": "the Materials Project"}], "energy_above_that_mixture_meV_per_atom": 3}, "structure": {"cell": {"a": 10.054, "c": 6.15}, "sites": [["Eu", "6c", 0.143, 0.3869, 0], ["Al", "2b", "1/3", "2/3", 0.4225], ["V", "2a", 0, 0, 0.3253], ["S", "2b", "1/3", "2/3", 0.7829], ["S", "6c", 0.085, 0.216, 0.5816], ["S", "6c", 0.1001, 0.5856, 0.279]], "relaxed_in": "r²SCAN", "before_relaxation": {"source": "a guess, made by putting other elements into another crystal's structure, and relaxing or resizing it with learned potentials", "space_group": "P6_3", "cell": {"a": 10.074, "c": 6.124}, "sites": [["Eu", "6c", 0.1419, 0.3866, 0], ["Al", "2b", "1/3", "2/3", 0.421], ["V", "2a", 0, 0, 0.3321], ["S", "2b", "1/3", "2/3", 0.7814], ["S", "6c", 0.0848, 0.2166, 0.5846], ["S", "6c", 0.101, 0.5872, 0.2778]]}}, "notes_on_the_results": {"notes": ["Through its 7 S, Eu shares a face with 1 V, edges with 4 Eu, 1 Al and 1 V, and corners with 6 Eu, 2 Al and 1 V. Through its 4 S, Al shares edges with 3 Eu, and corners with 6 Eu. Through its 6 S, V shares faces with 3 Eu and 2 V, edges with 3 Eu, and corners with 3 Eu.", "The formation energy is relative to distorted bcc Eu (antiferromagnetic in r²SCAN), fcc Al, bcc V and orthorhombic S₈.", "The relaxed crystal is itself among the listed phases, one built by analogy with a form of La₃AlVS₇.", "The V ions lie on a symmetry axis and, by a rough count from the net moment, may have their d level partly filled. Uniform strains that split it led to no clearly lower state, but no run started from a Jahn–Teller distortion that alternates from ion to ion. So r²SCAN could have missed a gap that needs such a distortion, or an order of the orbitals or charges.", "It has no gap, as the valence and conduction bands overlap, by at least 0.05 eV. r²SCAN puts europium's filled 4f states too high, which often closes a gap, and then makes its magnetic order unreliable. In that functional the crystal's electrons nearly fill whole bands, so the real one may well be a semiconductor."]}, "run_times": {"relaxation_and_ground_state": ["The learned potential PET-OMat, first guess at the structure, which DFT may not use (24 atoms): 9 s on 4 vCPUs (AMD EPYC).", "r²SCAN single point (24 atoms, 36 k-points, spin-polarised): 72 s on 4 vCPUs (Intel Xeon).", "r²SCAN single point, 19 runs (spin-polarised): from 22 s (24 atoms, 112 k-points, light settings) to 4.7 min (48 atoms, 64 k-points, light settings) on 16 vCPUs (Intel Xeon), summing to 31 min.", "r²SCAN relaxation (24 atoms, 96 k-points, spin-polarised, 5 steps): 3.0 min on 16 vCPUs (Intel Xeon).", "r²SCAN single point (24 atoms, 112 k-points, spin-polarised, light settings): 2.9 min on 16 vCPUs (Intel Xeon).", "r²SCAN single point with band energies, 2 runs (24 atoms, 288 k-points, spin-polarised): 1.9 min (bands at 18 k-points) and 3.4 min (bands at 86 k-points) on 16 vCPUs (Intel Xeon).", "Together these used 11 vCPU-hours."]}}